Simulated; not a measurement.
{"material": "SrZrO₃/BaSn₀.₇₅Ge₀.₂₅O₃ on SrZrO₃(001)", "family": "junctions of perovskite oxides", "design": {"substrate": "SrZrO3", "face": "001", "first": "SrZrO3", "second": "BaSn0.75Ge0.25O3"}, "junction": "SrZrO₃/BaSn₀.₇₅Ge₀.₂₅O₃ on SrZrO₃(001)", "structure": "perovskite", "substrate": "SrZrO₃", "face": "(001)", "method": {"program": "dft", "version": "0.2.0 for most permittivities and relaxations of superlattices", "settings": "PAW at 520 eV. Each layer is relaxed in r²SCAN as a strained bulk crystal. Its band edges are those of a dielectric-dependent hybrid, which is PBE0 with its share of exact exchange set once to the inverse of the layer's electronic permittivity in r²SCAN. r²SCAN adds the shifts from a finer k-mesh and from spin–orbit coupling. The potentials at the atoms of an r²SCAN superlattice line up the two layers, whose middles are held while the interfaces relax, and the barriers are the mean of its two interfaces'."}, "check_against_measurements": {"summary": "The barrier for holes was compared with five measured junctions (Schafranek et al., 2011; Treske et al., 2015; Baniecki et al., 2017; Kim et al., 2019; Hoffmann et al., 2026), which are too few for a verdict. Two of the five are photoemission values that their authors think 0.3 and 0.4 eV too small, and two more junctions were left out since laboratories disagree. Its mean error was 0.58 eV in a value, more than the measured values' mean size of 0.34 eV, and 0.43 eV in a change between two junctions, which beats predicting no change (0.73 eV) only through one of the five. Two barriers calculated as 1.1 eV were measured as 0.16 and 0.30 eV, and one calculated as −0.54 eV as 0.15 eV. HSE06, which hadn't been chosen beforehand, did better on the same five, with 0.37 eV in a value and 0.16 eV in a change. The barrier for electrons did worse than predicting no change, with a mean error of 1.2 eV on six junctions, whose values were derived from valence offsets and gaps, or from tunnelling fits that their authors call underestimates (Kim et al., 2017 and 2019; Cho et al., 2021). Alloys and the gaps are unchecked.", "properties": {"barrier for holes": {"bar": "missed, with too few cases, an error in a change of 0.43 eV, against a bar of 0.35 and 0.73 for predicting no change, and an error in a value of 0.58 eV, against a bar of 0.17", "least_change_taken_as_resolved": "0.75 eV"}}, "failed": {"barrier for electrons": "an error in a change of 0.83 eV, against a bar of 0.13 and 0.27 for predicting no change"}}, "warnings": "An alloy is one small ordered cell, the interfaces are undoped, and the atoms don't vibrate. Whether a layer could be grown, or would relax its strain, separate or take another structure, is untested. Each bulk layer keeps a centre of inversion, so a ferroelectric is calculated unpolarised. The superlattice's free planes can polarise. In five junctions with a titanate, barring their moves in the plane changed the r²SCAN line-up by up to 0.05 eV. Relaxed in the DFT code's r²SCAN, eleven alloys' lattice constants lay from 0.1% below to 0.8% above the interpolated ones, so an alloy's strains can be out by that much. Two B cations in equal amounts are in rock-salt order, whose gap may be far from a random alloy's. The layers share an AO plane at one interface and a BO₂ plane at the other, and the barriers are the mean of the two. Those planes leave no charge even where the cations' valences differ, so any electron gas is left out.", "definitions": "The barrier for electrons is the second layer's conduction edge less the first's, and that for holes is the first's valence edge less the second's. Of the four methods, the last is the result, and the only one that the check against measurements speaks of. The substrate only sets the lattice in the plane. Strain is positive under tension, against a lattice that in an alloy is interpolated linearly between calculated ones.", "barriers_from_the_first_layer_into_the_second_eV": {"r²SCAN": {"electrons": -3.062, "holes": -0.2}, "HSE06": {"electrons": -3.233, "holes": -0.089}, "dielectric-dependent hybrid": {"electrons": -3.339, "holes": -0.219}, "that hybrid with spin–orbit coupling": {"electrons": -3.328, "holes": -0.225}}, "calculated_alignment": "straddling (type I)", "layers": [{"material": "SrZrO₃", "is_an_ordered_model_of_an_alloy": false, "strains_along_the_cell_vectors_in_the_plane_percent": [0.0, 0.0], "principal_strains_in_the_plane_percent": [0.0, 0.0], "strain_along_the_growth_percent": -0.1, "mean_bonds_A": {"Zr–O": 2.1}, "mean_B_O_B_angles_degrees": {"in the plane": 156.2, "across the plane": 155.5}, "electronic_permittivity_r2scan": 4.25, "share_of_exact_exchange": 0.236, "orbitals_of_the_edges_r2scan": {"valence": {"O 2p": 0.979, "Sr 5s": 0.009}, "conduction": {"O 2p": 0.024, "Zr 4d": 0.976}}, "gap_eV": {"r²SCAN": 4.283, "HSE06": 5.302, "dielectric-dependent hybrid": 5.932, "that hybrid with spin–orbit coupling": 5.925}, "structure_before_relaxing_A": {"symbols": ["O", "O", "O", "O", "O", "O", "O", "O", "O", "O", "O", "O", "Zr", "Zr", "Zr", "Zr", "Sr", "Sr", "Sr", "Sr"], "cell": [[5.812, 0.0, 0.0], [0.0, 5.812, 0.0], [0.0, 0.0, 8.22]], "positions": [[1.3077, 1.5983, -0.205485], [4.2137, 1.3077, 0.205485], [1.5983, 4.5043, -0.205485], [4.5043, 4.2137, 0.205485], [0.290621, 0.0, 2.055], [2.615379, 2.906, 2.055], [1.3077, 1.5983, 4.315485], [4.2137, 1.3077, 3.904515], [1.5983, 4.5043, 4.315485], [4.5043, 4.2137, 3.904515], [-0.290621, 0.0, 6.165], [3.196621, 2.906, 6.165], [0.0, 0.0, 0.0], [2.906, 2.906, 0.0], [0.0, 0.0, 4.11], [2.906, 2.906, 4.11], [2.906, 0.0, 2.055], [0.0, 2.906, 2.055], [2.906, 0.0, 6.165], [0.0, 2.906, 6.165]]}, "structure_after_relaxing_A": {"symbols": ["O", "O", "O", "O", "O", "O", "O", "O", "O", "O", "O", "O", "Zr", "Zr", "Zr", "Zr", "Sr", "Sr", "Sr", "Sr"], "cell": [[5.812, 0.0, 0.0], [0.0, 5.812, 0.0], [0.0, 0.0, 8.211578]], "positions": [[1.249176, 1.657868, 7.889033], [4.155176, 1.248132, 0.322545], [1.656824, 4.563868, 7.889033], [4.562824, 4.154132, 0.322545], [0.433001, 0.10454, 2.052894], [2.472999, 3.01054, 2.052894], [1.249176, 1.657868, 4.428333], [4.155176, 1.248132, 3.783244], [1.656824, 4.563868, 4.428333], [4.562824, 4.154132, 3.783244], [5.378999, -0.10454, 6.158683], [3.339001, 2.80146, 6.158683], [0.0, 0.0, 0.0], [2.906, 2.906, 0.0], [0.0, 0.0, 4.105789], [2.906, 2.906, 4.105789], [2.941757, -0.168638, 2.052894], [-0.035757, 2.737362, 2.052894], [2.870243, 0.168638, 6.158683], [0.035757, 3.074638, 6.158683]]}}, {"material": "BaSn₀.₇₅Ge₀.₂₅O₃", "is_an_ordered_model_of_an_alloy": true, "strains_along_the_cell_vectors_in_the_plane_percent": [0.78, 0.78], "principal_strains_in_the_plane_percent": [0.78, 0.78], "strain_along_the_growth_percent": -0.57, "mean_bonds_A": {"Sn–O": 2.074, "Ge–O": 1.961}, "mean_B_O_B_angles_degrees": {"in the plane": 180.0, "across the plane": 180.0}, "electronic_permittivity_r2scan": 4.59, "share_of_exact_exchange": 0.218, "orbitals_of_the_edges_r2scan": {"valence": {"O 2p": 0.999}, "conduction": {"O 2s": 0.254, "O 2p": 0.007, "Sn 5s": 0.55, "Ge 4s": 0.151, "Ba 5s": 0.005, "Ba 6s": 0.032}}, "gap_eV": {"r²SCAN": 1.02, "HSE06": 1.98, "dielectric-dependent hybrid": 2.373, "that hybrid with spin–orbit coupling": 2.372}, "structure_before_relaxing_A": {"symbols": ["O", "O", "O", "O", "O", "O", "O", "O", "O", "O", "O", "O", "Sn", "Sn", "Sn", "Ge", "Ba", "Ba", "Ba", "Ba"], "cell": [[5.812, 0.0, 0.0], [0.0, 5.812, 0.0], [0.0, 0.0, 8.118052]], "positions": [[1.3077, 1.5983, -0.202946], [4.2137, 1.3077, 0.202946], [1.5983, 4.5043, -0.202946], [4.5043, 4.2137, 0.202946], [0.290608, 0.0, 2.029513], [2.615392, 2.906, 2.029513], [1.3077, 1.5983, 4.261972], [4.2137, 1.3077, 3.85608], [1.5983, 4.5043, 4.261972], [4.5043, 4.2137, 3.85608], [-0.290608, 0.0, 6.088539], [3.196608, 2.906, 6.088539], [0.0, 0.0, 0.0], [2.906, 2.906, 0.0], [0.0, 0.0, 4.059026], [2.906, 2.906, 4.059026], [2.906, 0.0, 2.029513], [0.0, 2.906, 2.029513], [2.906, 0.0, 6.088539], [0.0, 2.906, 6.088539]]}, "structure_after_relaxing_A": {"symbols": ["O", "O", "O", "O", "O", "O", "O", "O", "O", "O", "O", "O", "Sn", "Sn", "Sn", "Ge", "Ba", "Ba", "Ba", "Ba"], "cell": [[5.812, 0.0, 0.0], [0.0, 5.812, 0.0], [-1.7e-05, -3.1e-05, 8.109761]], "positions": [[1.45707, 1.458551, 8.109596], [4.353404, 1.457067, 0.000111], [1.45858, 4.354902, 8.10965], [4.354913, 4.353418, 0.000165], [0.00018, 3.1e-05, 2.041356], [2.905829, 2.906, 2.139518], [1.50347, 1.503117, 4.055031], [4.308874, 1.503473, 4.054767], [1.50311, 4.308496, 4.054994], [4.308514, 4.308852, 4.05473], [5.811803, -6.2e-05, 6.068405], [2.906154, 2.905969, 5.970243], [0.0, 0.0, -0.0], [2.906, 2.906, -0.0], [-8e-06, -1.5e-05, 4.054881], [2.905992, 2.905985, 4.054881], [2.905975, -2e-06, 2.076753], [1e-05, 2.905991, 2.076718], [2.906009, -2.9e-05, 6.033008], [-2.7e-05, 2.905978, 6.033043]]}}], "superlattice": {"thicknesses_A": {"BaSn₀.₇₅Ge₀.₂₅O₃": 22.3, "SrZrO₃": 26.7}, "atoms_held": [1, 3, 6, 8, 11, 14, 17, 20, 23, 26, 29, 31, 34, 36, 39, 42, 45, 48, 51, 53, 56, 59, 63, 66, 70, 73, 76, 79, 82, 85, 89, 92, 95, 98, 102, 105, 108, 111, 115, 118], "structure_before_relaxing_A": {"symbols": ["O", "O", "O", "O", "O", "O", "O", "O", "O", "O", "O", "O", "O", "O", "O", "O", "O", "O", "O", "O", "O", "O", "O", "O", "O", "O", "O", "O", "O", "O", "O", "O", "O", "Sn", "Sn", "Sn", "Sn", "Sn", "Sn", "Sn", "Sn", "Ge", "Ge", "Ge", "Ba", "Ba", "Ba", "Ba", "Ba", "Ba", "Ba", "Ba", "Ba", "Ba", "Ba", "O", "O", "O", "O", "O", "O", "O", "O", "O", "O", "O", "O", "O", "O", "O", "O", "O", "O", "O", "O", "O", "O", "O", "O", "O", "O", "O", "O", "O", "O", "O", "O", "O", "O", "O", "O", "O", "O", "O", "Zr", "Zr", "Zr", "Zr", "Zr", "Zr", "Zr", "Zr", "Zr", "Zr", "Zr", "Zr", "Zr", "Sr", "Sr", "Sr", "Sr", "Sr", "Sr", "Sr", "Sr", "Sr", "Sr", "Sr", "Sr", "Sr"], "cell": [[5.812, 0.0, 0.0], [0.0, 5.812, 0.0], [-4.7e-05, -8.5e-05, 48.989471]], "positions": [[1.45704, 1.458497, 48.989306], [1.45707, 1.458551, 8.109596], [1.457053, 1.45852, 16.219357], [4.353387, 1.457036, 8.109872], [4.35337, 1.457005, 16.219633], [1.45855, 4.354848, 48.98936], [1.45858, 4.354902, 8.10965], [1.458563, 4.354871, 16.219411], [4.354896, 4.353387, 8.109926], [4.354879, 4.353356, 16.219687], [0.00018, 3.1e-05, 2.041356], [0.000163, -0.0, 10.151117], [0.000146, -3.1e-05, 18.260878], [2.905829, 2.906, 2.139518], [2.905812, 2.905969, 10.249279], [2.905795, 2.905938, 18.35904], [1.50347, 1.503117, 4.055031], [1.503453, 1.503086, 12.164792], [1.503436, 1.503055, 20.274553], [4.308874, 1.503473, 4.054767], [4.308857, 1.503442, 12.164528], [4.30884, 1.503411, 20.274289], [1.50311, 4.308496, 4.054994], [1.503093, 4.308465, 12.164755], [1.503076, 4.308434, 20.274516], [4.308514, 4.308852, 4.05473], [4.308497, 4.308821, 12.164491], [4.30848, 4.30879, 20.274252], [5.811803, 5.811938, 6.068405], [5.811786, 5.811907, 14.178166], [2.906154, 2.905969, 5.970243], [2.906137, 2.905938, 14.080004], [2.90612, 2.905907, 22.189765], [-0.0, -0.0, -0.0], [5.811983, 5.811969, 8.109761], [5.811966, 5.811938, 16.219522], [2.905983, 2.905969, 8.109761], [2.905966, 2.905938, 16.219522], [5.811992, 5.811985, 4.054881], [5.811975, 5.811954, 12.164642], [5.811958, 5.811923, 20.274403], [2.905992, 2.905985, 4.054881], [2.905975, 2.905954, 12.164642], [2.905958, 2.905923, 20.274403], [2.905975, -2e-06, 2.076753], [2.905958, 5.811967, 10.186514], [2.905941, 5.811936, 18.296275], [1e-05, 2.905991, 2.076718], [-7e-06, 2.90596, 10.186479], [5.811976, 2.905929, 18.29624], [2.906009, 5.811971, 6.033008], [2.905992, 5.81194, 14.142769], [5.811973, 2.905978, 6.033043], [5.811956, 2.905947, 14.142804], [5.811939, 2.905916, 22.252565], [1.249129, 1.657783, 24.032193], [1.249129, 1.657783, 32.243771], [1.249129, 1.657783, 40.455349], [4.155129, 1.248047, 24.677283], [4.155129, 1.248047, 32.888861], [4.155129, 1.248047, 41.100439], [4.155176, 1.248132, 0.322545], [1.656777, 4.563783, 24.032193], [1.656777, 4.563783, 32.243771], [1.656777, 4.563783, 40.455349], [4.562777, 4.154047, 24.677283], [4.562777, 4.154047, 32.888861], [4.562777, 4.154047, 41.100439], [4.562824, 4.154132, 0.322545], [0.432954, 0.104455, 26.407632], [0.432954, 0.104455, 34.61921], [0.432954, 0.104455, 42.830788], [2.472952, 3.010455, 26.407632], [2.472952, 3.010455, 34.61921], [2.472952, 3.010455, 42.830788], [1.249129, 1.657783, 28.783071], [1.249129, 1.657783, 36.994649], [1.249129, 1.657783, 45.206227], [4.155129, 1.248047, 28.137982], [4.155129, 1.248047, 36.34956], [4.155129, 1.248047, 44.561138], [1.656777, 4.563783, 28.783071], [1.656777, 4.563783, 36.994649], [1.656777, 4.563783, 45.206227], [4.562777, 4.154047, 28.137982], [4.562777, 4.154047, 36.34956], [4.562777, 4.154047, 44.561138], [5.378952, 5.707375, 22.301843], [5.378952, 5.707375, 30.513421], [5.378952, 5.707375, 38.724999], [5.378952, 5.707375, 46.936577], [3.338954, 2.801375, 30.513421], [3.338954, 2.801375, 38.724999], [3.338954, 2.801375, 46.936577], [5.811953, 5.811915, 24.354738], [5.811953, 5.811915, 32.566316], [5.811953, 5.811915, 40.777894], [2.905953, 2.905915, 24.354738], [2.905953, 2.905915, 32.566316], [2.905953, 2.905915, 40.777894], [2.906, 2.906, 0.0], [5.811953, 5.811915, 28.460527], [5.811953, 5.811915, 36.672105], [5.811953, 5.811915, 44.883683], [2.905953, 2.905915, 28.460527], [2.905953, 2.905915, 36.672105], [2.905953, 2.905915, 44.883683], [2.94171, 5.643277, 26.407632], [2.94171, 5.643277, 34.61921], [2.94171, 5.643277, 42.830788], [5.776196, 2.737277, 26.407632], [5.776196, 2.737277, 34.61921], [5.776196, 2.737277, 42.830788], [2.870196, 0.168553, 22.301843], [2.870196, 0.168553, 30.513421], [2.870196, 0.168553, 38.724999], [2.870196, 0.168553, 46.936577], [0.03571, 3.074553, 30.513421], [0.03571, 3.074553, 38.724999], [0.03571, 3.074553, 46.936577]]}, "structure_after_relaxing_A": {"symbols": ["O", "O", "O", "O", "O", "O", "O", "O", "O", "O", "O", "O", "O", "O", "O", "O", "O", "O", "O", "O", "O", "O", "O", "O", "O", "O", "O", "O", "O", "O", "O", "O", "O", "Sn", "Sn", "Sn", "Sn", "Sn", "Sn", "Sn", "Sn", "Ge", "Ge", "Ge", "Ba", "Ba", "Ba", "Ba", "Ba", "Ba", "Ba", "Ba", "Ba", "Ba", "Ba", "O", "O", "O", "O", "O", "O", "O", "O", "O", "O", "O", "O", "O", "O", "O", "O", "O", "O", "O", "O", "O", "O", "O", "O", "O", "O", "O", "O", "O", "O", "O", "O", "O", "O", "O", "O", "O", "O", "O", "Zr", "Zr", "Zr", "Zr", "Zr", "Zr", "Zr", "Zr", "Zr", "Zr", "Zr", "Zr", "Zr", "Sr", "Sr", "Sr", "Sr", "Sr", "Sr", "Sr", "Sr", "Sr", "Sr", "Sr", "Sr", "Sr"], "cell": [[5.812, 0.0, 0.0], [0.0, 5.812, 0.0], [-4.7e-05, -8.5e-05, 48.989471]], "positions": [[1.380062, 1.50619, 48.781784], [1.45707, 1.458551, 8.109596], [1.452007, 1.462322, 16.212767], [4.353387, 1.457036, 8.109872], [4.351918, 1.457407, 16.242819], [1.487761, 4.428102, 48.785321], [1.45858, 4.354902, 8.10965], [1.458117, 4.356155, 16.206229], [4.354896, 4.353387, 8.109926], [4.356813, 4.350145, 16.23763], [0.121634, 0.00464, 2.03674], [0.000163, 0.0, 10.151117], [0.038363, -0.010548, 18.267539], [2.827838, 2.908914, 2.168871], [2.905812, 2.905969, 10.249279], [2.847384, 2.915263, 18.365344], [1.509312, 1.499719, 4.09556], [1.503453, 1.503086, 12.164792], [1.528381, 1.470145, 20.34939], [4.315154, 1.505064, 4.021854], [4.308857, 1.503442, 12.164528], [4.308611, 1.509677, 20.222402], [1.500856, 4.303515, 4.095821], [1.503093, 4.308465, 12.164755], [1.513467, 4.326734, 20.368654], [4.312021, 4.316797, 4.021222], [4.308497, 4.308821, 12.164491], [4.27316, 4.334897, 20.251525], [5.793464, 5.81267, 6.069502], [5.811786, 5.811907, 14.178166], [2.935493, 2.906534, 5.973294], [2.906137, 2.905938, 14.080004], [3.008554, 2.859303, 22.166717], [-0.017546, 0.012886, -0.043343], [5.811983, 5.811969, 8.109761], [5.813009, 5.811817, 16.223182], [2.905983, 2.905969, 8.109761], [2.901812, 2.906865, 16.222619], [5.822032, 5.811108, 4.051322], [5.811975, 5.811954, 12.164642], [5.8042, 5.815856, 20.285086], [2.884602, 2.903156, 4.064569], [2.905975, 2.905954, 12.164642], [2.929307, 2.907868, 20.282617], [2.915462, -0.001523, 2.101092], [2.905958, 5.811967, 10.186514], [2.900445, 5.813019, 18.301478], [-0.010791, 2.9037, 2.097852], [-7e-06, 2.90596, 10.186479], [5.815723, 2.908206, 18.300112], [2.911141, 5.8109, 6.037508], [2.905992, 5.81194, 14.142769], [5.80492, 2.906013, 6.037137], [5.811956, 2.905947, 14.142804], [5.82189, 2.921088, 22.221025], [1.238452, 1.689245, 24.235806], [1.249129, 1.657783, 32.243771], [1.247746, 1.658436, 40.457535], [4.169103, 1.251451, 24.532099], [4.155129, 1.248047, 32.888861], [4.151009, 1.245137, 41.099563], [4.305788, 1.394912, 0.114905], [1.751053, 4.639884, 24.097647], [1.656777, 4.563783, 32.243771], [1.656551, 4.56487, 40.457381], [4.596562, 4.139286, 24.57913], [4.562777, 4.154047, 32.888861], [4.565239, 4.151325, 41.099548], [4.41425, 4.320709, 0.111858], [0.386329, 0.053129, 26.405265], [0.432954, 0.104455, 34.61921], [0.417765, 0.106967, 42.83012], [2.550007, 3.03033, 26.379155], [2.472952, 3.010455, 34.61921], [2.484484, 3.013414, 42.828083], [1.244855, 1.665154, 28.73965], [1.249129, 1.657783, 36.994649], [1.196061, 1.712259, 45.161261], [4.145737, 1.229408, 28.128521], [4.155129, 1.248047, 36.34956], [4.123508, 1.223305, 44.610241], [1.668513, 4.565633, 28.767495], [1.656777, 4.563783, 36.994649], [1.708457, 4.618682, 45.159645], [4.591951, 4.128657, 28.165014], [4.562777, 4.154047, 36.34956], [4.590965, 4.126436, 44.611513], [5.615038, 5.81928, 22.276516], [5.385054, 5.714611, 30.512388], [5.378952, 5.707375, 38.724999], [5.475118, 5.751311, 46.927891], [3.333654, 2.793058, 30.507374], [3.338954, 2.801375, 38.724999], [3.222947, 2.845347, 46.943191], [5.857057, 5.786127, 24.365905], [5.811953, 5.811915, 32.566316], [5.808426, 5.812315, 40.774866], [2.894387, 2.895009, 24.318285], [2.905953, 2.905915, 32.566316], [2.907503, 2.906343, 40.775004], [2.924291, 2.920112, -7.3e-05], [5.808077, 5.80919, 28.462841], [5.811953, 5.811915, 36.672105], [5.826562, 5.802814, 44.878782], [2.921461, 2.911116, 28.447834], [2.905953, 2.905915, 36.672105], [2.886507, 2.896951, 44.878311], [2.937769, 5.663316, 26.342174], [2.94171, 5.643277, 34.61921], [2.93594, 5.63976, 42.840706], [5.804767, 2.743574, 26.38845], [5.776196, 2.737277, 34.61921], [5.778173, 2.734017, 42.84068], [2.929344, 0.030453, 22.146323], [2.871165, 0.169268, 30.502529], [2.870196, 0.168553, 38.724999], [2.904167, 0.102885, 46.978755], [0.03962, 3.071457, 30.498997], [0.03571, 3.074553, 38.724999], [-0.012782, 3.006062, 46.977006]]}}, "run_times": ["r²SCAN relaxation of a strained layer in the DFT code, 4 runs (20 atoms): 45 to 88 s each on 16 vCPUs (AMD EPYC, Intel Xeon).", "r²SCAN bands and permittivity of a strained layer in the DFT code, 2 runs (20 atoms): 98 to 165 s each on 16 vCPUs (Intel Xeon).", "r²SCAN, HSE06, dielectric-dependent hybrid and spin–orbit levels of a strained layer in the DFT code, 2 runs (20 atoms): 235 to 262 s each on 16 vCPUs (Intel Xeon).", "r²SCAN relaxation of the superlattice (120 atoms): 283 s on 16 vCPUs (AMD EPYC)."]}